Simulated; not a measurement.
{"formula": "Tl2HgZrCl6", "space_group": "R3", "property": "effective masses", "method": {"name": "r²SCAN+rVV10 without spin–orbit coupling or phonons, as the bare bands' conductivity masses, averaged over each edge's carriers at 300 K", "program": "The DFT code and BoltzTraP2 26.3.1"}, "notes": ["A carrier's mass is the harmonic mean over directions.", "The distance to the next band is the least at one k-point, among the states within 0.1 eV of the edge.", "Spin–orbit coupling on its heavy atoms can change the masses markedly.", "Coordinates of k are in the reciprocal axes of the conventional cell.", "The remaining notes are on the crystal's structure and ground state.", "The gap of a halide in r²SCAN+rVV10 is typically 25 to 35% too narrow, by our tests."], "caution": "Some of these results are doubtful; see the notes after them.", "values": {"electron_mass_mₑ": 6.2, "electron_masses_by_direction_mₑ": {"in the ab plane": 5.2, "along c": 11}, "electron_density_of_states_mass_mₑ": 10, "effective_density_of_conduction_states_at_300_K_per_cm3": 8.4e+20, "conduction_bottom_at": "Γ", "distance_to_the_next_conduction_band_eV": 0.0, "hole_mass_mₑ": 7.6, "hole_masses_by_direction_mₑ": {"in the ab plane": 11, "along c": 4.7}, "hole_density_of_states_mass_mₑ": 7.6, "effective_density_of_valence_states_at_300_K_per_cm3": 5.3e+20, "valence_top_at": "near k = (0, 0, 0.64)", "distance_to_the_next_valence_band_eV": 0.38}, "structure": {"cell": {"a": 7.071, "c": 22.915}, "sites": [["Tl", "3a", 0, 0, 0], ["Tl", "3a", 0, 0, 0.4566], ["Hg", "3a", 0, 0, 0.1506], ["Zr", "3a", 0, 0, 0.6269], ["Cl", "9b", 0.1086, 0.7855, 0.564], ["Cl", "9b", 0.1218, 0.3433, 0.356]], "relaxed_in": "r²SCAN+rVV10", "starting_structure": "a calculated one from the Alexandria database"}, "ground_state": {"method": "r²SCAN+rVV10", "program": "dft", "energy_above_hull_meV_per_atom": 101, "magnetic_order": "none"}, "notes_on_the_results": {"notes": ["The conduction band comes within 0.02 eV of its bottom at a point near k = (0, 0, 0.64) too.", "With spin–orbit coupling the conduction bottom is at a point near k = (0, 0.04, 1.33), so the electrons' masses may differ from these.", "The remaining notes are on the crystal's structure and ground state.", "The crystal's relaxation moved far from the starting structure."], "on_the_method": {"known_error": "We have no test on bands as narrow as its electrons' and holes', whose masses depend strongly on the functional, and whose real carriers often hop as small polarons."}}, "run_times": {"this_property": ["r²SCAN+rVV10 single point with band energies, 2 runs (10 atoms, 32 k-points): 10 s (bands at 1 k-point) and 33 s (bands at 35 k-points) on 4 vCPUs.", "r²SCAN+rVV10 single point with band energies, 4 runs (10 atoms, 32 k-points): from 13 s (bands at 45 k-points) to 32 s (bands at 320 k-points) on 16 vCPUs (Intel Xeon), summing to 94 s.", "BoltzTraP2, band interpolation and Boltzmann transport (10 atoms, 5 bands, 308 irreducible k-points): 6 s on 4 vCPUs (AMD EPYC).", "Together these used 28 vCPU-minutes."]}}